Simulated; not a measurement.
{"formula": "TlSbP2Se6", "space_group": "P2_1", "property": "point defect", "of": {"defect": "Tl vacancy"}, "method": {"name": "DD-RSH-CAM supercell at one k-point, with the atoms held where r²SCAN+rVV10 left them after a search in PBEsol, and corrected for its size", "program": "VASP 6.6.1, with our DFT code for the band gap and the permittivities, and pydefect 0.10.1 for the correction"}, "notes": ["Charges from +1 to −3 were calculated, in a supercell of 60 atoms whose images lie 10.5 Å apart. There, at one mean-value k-point, away from Γ, VASP relaxed eleven defect structures with PBEsol, and then, with r²SCAN+rVV10, the best at each charge that the defect held. A relaxation stops, often at its first step in the second functional, once it is predicted to gain under 4 meV more in the first or 8 meV in the second, and that gain is counted. One that runs out of steps may have up to 50 meV left. The size correction (after Kumagai and Oba) uses a static permittivity of 14 to 27 by axis.", "The remaining notes are on the crystal's structure and ground state.", "The gap in r²SCAN+rVV10 is typically 20 to 30% too narrow, by our tests."], "caution": "Some of these results are doubtful; see the notes after them.", "structure": {"cell": {"a": 6.867, "b": 7.917, "c": 9.946, "beta": 90.57}, "sites": [["Tl", "2a", 0.1873, 0, 0.0028], ["Sb", "2a", 0.3176, 0.7172, 0.4847], ["P", "2a", 0.1943, 0.2945, 0.3213], ["P", "2a", 0.3017, 0.5068, 0.1902], ["Se", "2a", 0.0768, 0.7011, 0.7634], ["Se", "2a", 0.086, 0.7041, 0.2254], ["Se", "2a", 0.1533, 0.4147, 0.5238], ["Se", "2a", 0.3394, 0.4115, 0.9924], ["Se", "2a", 0.4214, 0.0967, 0.3208], ["Se", "2a", 0.4315, 0.0873, 0.6967]], "relaxed_in": "r²SCAN+rVV10", "starting_structure": "a calculated one from the Materials Project"}, "values": {"host_band_gap_eV": 2.17, "stable_charges": null, "transition_levels": [{"charges": "0/-1", "above_valence_band_eV": null, "below_conduction_band_eV": null}, {"charges": "-1/-3", "above_valence_band_eV": null, "below_conduction_band_eV": null}]}, "ground_state": {"method": "r²SCAN+rVV10", "program": "our DFT code", "energy_above_hull_meV_per_atom": 0, "magnetic_order": "none"}, "notes_on_the_results": {"notes": ["VASP then ran DD-RSH-CAM on two of the defect's structures and on the perfect cell, with the atoms held. Those are the states that were stable in r²SCAN or might become so, and the hybrid hasn't tested any other charge. The valence-band top is the perfect cell's highest level, moved by r²SCAN's step from its k-point to the true top, and the gap of 2.2 eV is DD-RSH-CAM's by our DFT code. These values leave out spin–orbit coupling, which narrows the ground state's gap by 0.08 eV. DD-RSH-CAM's share of exact exchange falls from 100% at short range to 12% at long range, which is the inverse of the crystal's electronic permittivity, and is half way between at 0.4 Å.", "The study in r²SCAN has these doubts. At a charge of −3, but for the move of the conduction-band bottom to HSE06's, electrons are bound hardly more deeply than in the perfect crystal, if at all, and may lie on the host. So that charge isn't counted. Whether a charge more negative than −1 is stable isn't known, since that turns on an energy that this method can't give. The hybrid ran only on its structures, so a level beside a charge of −3 isn't settled here either.", "As the Fermi level rises through the gap, the defect's charge seems to go from 0 to −1, then −3. (0/−1) isn't settled: at a charge of 0, its hole might trap itself in so polar a crystal, and no distortion that would trap it was calculated. (−1/−3) isn't settled: at a charge of −2, not every starting structure settled in the search for a distortion that traps its hole. Whatever that state's energy, the charges −1 and −3 cross 1.97 eV above the valence-band top and 0.20 eV below the conduction-band bottom. The charge of −1 may not be stable at all, since the state at a charge of −2 may lie lower. It isn't known whether the defect can turn positive.", "Counting from the valence-band top, the study from r²SCAN+rVV10's energies, in HSE06's gap of 2.1 eV, has (0/−1) not settled; (−1/−3) unsettled at 1.78 eV. Not all of that study's levels are settled.", "At a charge of −1, its 9 nearest Se (at first 3.30 to 3.68 Å away) move by up to 0.2 Å inwards, and its 3 nearest P (at first 3.85 to 4.02 Å away) move about 0.05 Å inwards. At a charge of −3, its 9 nearest Se (at first 3.30 to 3.68 Å away) move by up to 0.1 Å outwards and 0.2 Å inwards, and its 3 nearest P (at first 3.85 to 4.02 Å away) move by under 0.05 Å on average, and one Sb and one Se have formed a bond of 2.81 Å.", "Not every starting structure settled in the search for a distortion that traps a hole at a charge of −3, so a lower state at a charge of −2 may have been missed."], "on_the_method": {"known_error": "This sort of defect wasn't checked systematically, but donors' levels deeper than 0.1 eV were 0.4 eV from measured ones on average, and anion vacancies' 0.2 eV."}}, "run_times": {"this_property": ["Our DFT code, r²SCAN DFPT permittivity and Born charges with their ground state (20 atoms, 36 k-points, further k-points of its own for the field's response): 72 s on 16 vCPUs (AMD EPYC).", "Our DFT code, RPA@r²SCAN dielectric matrix at one q-point with its ground state (20 atoms, 2 k-points, 2,256 empty bands, 100 eV screening cutoff): 65 s on 16 vCPUs (AMD EPYC).", "Our DFT code, DD-RSH-CAM single point (20 atoms, 24 k-points): 4.3 min on 32 vCPUs (Intel Xeon).", "Our DFT code, DD-RSH-CAM's screened stand-in single point with band energies (20 atoms, 24 k-points, bands at 4 k-points): 5.0 min on 32 vCPUs (Intel Xeon).", "Our DFT code, r²SCAN single point (20 atoms, 24 k-points): 30 s on 4 vCPUs (AMD EPYC).", "Our DFT code, r²SCAN single point (20 atoms, 72 k-points): 20 s on 16 vCPUs (AMD EPYC).", "Our DFT code, r²SCAN single point with band energies, 3 runs (20 atoms, 24 k-points): from 17 s (bands at 20 k-points) to 26 s (bands at 54 k-points) on 16 vCPUs (AMD EPYC), summing to 62 s.", "Our DFT code, r²SCAN single point with band energies (20 atoms, 36 k-points, bands at 4 k-points): 58 s on 4 vCPUs (Intel Xeon).", "Our DFT code, HSE06 single point with band energies (20 atoms, 24 k-points, bands at 4 k-points): 6.2 min on 32 vCPUs (Intel Xeon).", "Our DFT code, r²SCAN DFPT Γ-point phonons, permittivity and Born charges with their ground state (20 atoms, 36 k-points, further k-points of its own for the field's response): 3.2 min on 16 vCPUs (Intel Xeon).", "pydefect, finite-size charge corrections, 14 runs: 1 to 3 s each on 4 vCPUs, summing to 30 s.", "Its runs, timed or not, include those on the perfect crystal, and the semilocal search for the defect's structures."]}}